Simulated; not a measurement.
{"formula": "CaPt2Zn4", "space_group": "P4_2/mnm", "property": "optical response and colour of a metal", "method": {"name": "r²SCAN", "program": "dft", "known_error": "In our tests on 21 metals, its reflectance near 633 nm missed the measured one by 4 percentage points in the median, but by 19 to 28 in copper, TiN and AuAl₂, and in an earlier test by 38 in VN."}, "notes": ["The spectrum is that of independent particles, without local fields or spin–orbit coupling. The free electrons' damping isn't calculated, but taken as 0.1 eV. The transitions between bands are smeared by 0.1 eV, and their lifetimes, which would smooth peaks and dips, are left out.", "A reflectance is a flat surface's at normal incidence, and the colour is that of its mirror reflection in daylight. They and ε are means over polarisations. The film is free-standing and has that mean ε, and the sunlight is AM1.5G. The sphere is far smaller than the wavelength, and a value for a range is a mean over photon energy. The dip is the lowest clear local minimum from 390 to 750 nm, and its place is only rough.", "The lowest plasmon is taken as the first energy at which ε₁ rises through zero with an ε₂ under 2, or under 5 if that zero is sharp. The strongest peak of energy loss can lie far higher."], "structure": {"cell": {"a": 7.527, "c": 4.184}, "sites": [["Ca", "2a", 0, 0, 0], ["Pt", "4f", 0.2785, 0.2785, 0], ["Zn", "8i", 0.1466, 0.5955, 0]], "relaxed_in": "r²SCAN", "starting_structure": "a calculated one from the Alexandria database"}, "values": {"unscreened_plasma_energy_of_free_electrons_eV": 5.98, "least_unscreened_plasma_energy_over_polarisations_eV": 5.42, "polarisation_of_plasmon_and_onset": "along c", "lowest_plasmon_eV": 6.89, "interband_onset_eV": null, "reflectance_percent": {"450 nm": 48, "550 nm": 59, "633 nm": 63, "650 nm": 62}, "permittivity_at_633_nm": {"ε1": -8.4, "ε2": 18}, "dip_in_reflectance": {"wavelength_nm": 420, "reflectance_percent": 46}, "interband_ε2": {"0.5 eV": 27, "0.75 eV": 31, "1 eV": 37, "1.25 eV": 21, "1.5 eV": 16, "2 eV": 17, "3 eV": 11, "5 eV": 5.1}, "plasmonic_quality_−ε1/ε2_at_633_nm": 0.46, "colour_CIELAB": {"L*": 82, "a*": -1, "b*": 10, "C*": 10}, "sunlight_absorbed_by_an_opaque_piece_percent": 35, "daylight_through_a_10_nm_film_percent": 30, "width_of_hyperbolic_range_eV": 0.0, "absorption_of_a_small_sphere_in_water_um2_per_um3": {"400 to 700 nm": 20, "700 to 1350 nm": 5.6}, "mean_interband_ε2_from_800_to_2500_nm": 27}, "ground_state": {"method": "r²SCAN", "program": "dft", "energy_above_hull_meV_per_atom": 0, "magnetic_order": "none"}, "notes_on_the_results": {"notes": ["The free electrons' plasma energy is 5.98 eV (5.4 across c and 7.0 along c). The plasmon is given for light polarised along c, where the crystal conducts best. That polarisation's ε₁ first rises through zero at 6.57 eV, but with an ε₂ of 3.2 that is too damped to count as a plasmon. With such a loss a zero counts only if its width is under a fifth of its energy, and this one's width is 2.34 eV. The lowest zero that is sharp, or has little loss, is the plasmon at 6.89 eV. By axis, the lowest plasmons are: none under 8 eV (a zero at 2.65 eV is too damped) across c and 6.89 eV (a zero at 6.57 eV is too damped) along c.", "Up to 8 eV, the mean ε₂ of the transitions between bands has local peaks of 41 at 0.9 eV and 12 at 3.2 eV. For light polarised along c, the ε₂ of the transitions between bands is already over 1 at 0.3 eV, the lowest energy that is looked at, so no onset is given. A clear window, in which it stays under 1 just above the plasmon, is looked for only where the plasmon lies under 5 eV.", "At 633 nm, by axis, ε is −4.1 + 19i across c and −17 + 18i along c. Depending on the polarisation, it reflects 57% across c and 74% along c, a contrast of 16 points by the unrounded values.", "The absorption of a small sphere of it in water has no strong, clear peak between 0.5 and 5 eV, but rises to 103 μm² per μm³ by 5 eV. The sphere's plasmon needs ε₁ near −3.5 and a small ε₂.", "From 2.66 eV to 3.14 eV, ε₁ is negative for one polarisation and positive for another, and that is the widest of several such stretches. But to count as hyperbolic it has to be larger in size than ε₂ in both, and no such range is 0.05 eV wide. Within that stretch it comes nearest at 3.00 eV, where ε is 1.1 + 13i across c and −3.2 + 8.0i along c."]}, "run_times": {"this_property": ["r²SCAN single point with independent-particle optics (14 atoms, 224 k-points, 112-point k-mesh for the optics, 198 bands, k·p interpolation between the k-points): 3.0 min on 4 vCPUs (Intel Xeon)."]}}